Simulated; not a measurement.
{"formula": "ZnGa2Te4", "space_group": "I-4", "property": "quasiparticle band gap", "method": {"name": "G₀W₀ from r²SCAN, without phonons or spin–orbit coupling, but for the values that name the coupling", "program": "dft", "known_error": "In our tests on 16 semiconductors with heavy atoms, none an oxide, G₀W₀ from r²SCAN missed the measured band gap by 0.2 eV on average without spin–orbit coupling, and by 0.13 with it."}, "notes": ["For the gap with spin–orbit coupling, each band edge is moved as the coupling moves it in r²SCAN.", "The DFT code gives the quasiparticle levels, and our own scripts extrapolate them in plane waves and k-points and interpolate them onto a denser mesh of k-points.", "Coordinates of k are in the reciprocal axes of the conventional cell."], "values": {"band_gap_eV": 2.08, "gap_type": "indirect", "valence_top_at": "Γ", "conduction_bottom_at": "zone-boundary point k = (0, 0, 1)", "least_direct_gap_eV": 2.22, "least_direct_gap_at": "Γ", "numerical_error_eV": 0.06, "quasiparticle_weight_at_valence_top": 0.78, "quasiparticle_weight_at_conduction_bottom": 0.79, "gap_between_the_same_states_in_r²SCAN_eV": 1.41, "gap_between_the_same_states_with_bare_exchange_eV": 6.4, "band_gap_with_spin_orbit_eV": 1.81, "least_direct_gap_with_spin_orbit_eV": 1.94}, "measured": ["Measured: band gap 1.35 eV (defect chalcopyrite, 298 K).", "Measured: band gap 1.35 eV (defect chalcopyrite, 298 K, structure uncertain).", "Measured: band gap 1.35 eV (defect chalcopyrite, 298 K, structure assignment uncertain)."], "structure": {"cell": {"a": 5.971, "c": 11.811}, "sites": [["Zn", "2a", 0, 0, 0], ["Ga", "2b", 0, 0, 0.5], ["Ga", "2c", 0, 0.5, 0.25], ["Te", "8g", 0.2327, 0.2645, 0.6335]], "relaxed_in": "r²SCAN+rVV10", "starting_structure": "a calculated one from the Materials Project"}, "ground_state": {"method": "r²SCAN+rVV10", "program": "dft", "energy_above_hull_meV_per_atom": 0, "band_gap_eV": 1.38, "band_gap_with_spin_orbit_eV": 1.11, "magnetic_order": "none"}, "notes_on_the_results": {"notes": ["G₀W₀ starts from r²SCAN without rVV10, whose gap on this structure is 1.41 eV.", "On 64 k-points, with the screening and the empty bands cut off at 100 eV, G₀W₀'s gap is an unconverged 1.97 eV. Extrapolating the mesh, from 32 and 64 points, changes that by +0.02 eV. Extrapolating the basis, by runs with harder PAW files and cutoffs of up to 260 eV on a coarser mesh, and by a remainder that is fitted to higher cutoffs in small cells, changes it by +0.09 eV. The numerical error is about ±0.06 eV, mostly from the basis."]}, "run_times": {"this_property": ["G₀W₀@r²SCAN quasiparticle energies with their ground state, 4 runs (7 atoms): from 11 s (4 k-points, 529 bands, 100 eV screening cutoff) to 99 s (32 k-points, 529 bands, 100 eV screening cutoff) on 4 vCPUs (Intel Xeon), summing to 3.9 min.", "G₀W₀@r²SCAN quasiparticle energies with their ground state, 2 runs (7 atoms): 33 s (4 k-points, 2,067 bands, 260 eV screening cutoff) and 35 s (4×4×4 k-mesh, 529 bands, 100 eV screening cutoff) on 16 vCPUs.", "r²SCAN+rVV10 single point with band energies (7 atoms, 4×4×4 k-mesh, bands at 11 k-points): 8 s on 4 vCPUs (Intel Xeon 6975P-C).", "r²SCAN single point, 2 runs (7 atoms): 6 s (4×4×4 k-mesh) and 13 s (200 k-points) on 4 vCPUs.", "r²SCAN single point with band energies, 2 runs (7 atoms, 4×4×4 k-mesh): 8 s (bands at 27 k-points) and 18 s (bands at 62 k-points) on 4 vCPUs.", "r²SCAN+SOC single point with band energies (7 atoms, 4×4×4 k-mesh, with a search for the band edges over many further k-points): 75 s on 4 vCPUs (Intel Xeon).", "Together these used 42 vCPU-minutes."]}}